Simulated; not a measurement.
{"formula": "C18H15Cl6NO5", "space_group": "P1", "property": "band gap under pressure", "method": {"name": "r²SCAN+rVV10, from cells of slightly less and more volume with the shape and atoms relaxed, at 0 K", "program": "dft", "known_error": "In our tests of r²SCAN on nine mostly stiff crystals without moments, the gap's dE/d ln V was on average 1.0 eV from the measured one and its dE/dP 7 meV per GPa, though a soft crystal's error per GPa can be many times that."}, "notes": ["Its molecules, chains or layers are only weakly bound to one another, so the modulus, and any slope per GPa, is rough.", "The remaining notes are on the crystal's structure and ground state.", "In a crystal of molecules, the gap in r²SCAN+rVV10 was typically 35 to 45% narrower than by G₀W₀ in our tests."], "caution": "Some of these results are doubtful; see the notes after them.", "structure": {"cell": {"a": 7.177, "b": 7.045, "c": 10.805, "alpha": 99.06, "beta": 104.46, "gamma": 100.96}, "sites": [["C", "1a", 0, 0, 0], ["C", "1a", -0.0185, 0.4818, 0.5849], ["C", "1a", 0.0092, 0.4897, 0.7168], ["C", "1a", 0.0354, 0.9956, 0.8668], ["C", "1a", 0.0389, 0.0082, 0.2683], ["C", "1a", 0.0664, 0.0181, 0.4015], ["C", "1a", 0.1421, 0.5455, 0.5392], ["C", "1a", 0.1994, 0.0719, 0.2221], ["C", "1a", 0.1969, 0.5631, 0.8093], ["C", "1a", 0.2544, 0.0897, 0.4901], ["C", "1a", 0.3293, 0.6195, 0.6286], ["C", "1a", 0.3562, 0.6297, 0.7614], ["C", "1a", 0.3884, 0.1423, 0.3122], ["C", "1a", 0.3805, 0.6374, 0.1729], ["C", "1a", 0.4156, 0.1501, 0.4441], ["C", "1a", 0.408, 0.6362, 0.037], ["C", "1a", 0.5419, 0.4978, 0.018], ["C", "1a", 0.8693, 0.1423, 0.0161], ["H", "1a", 0.1018, 0.1443, 0.8595], ["H", "1a", 0.1372, 0.9023, 0.8555], ["H", "1a", 0.11, 0.4871, 0.9641], ["H", "1a", 0.2815, 0.7319, 0.1896], ["H", "1a", 0.3147, 0.4881, 0.1796], ["H", "1a", 0.4842, 0.7849, 0.0338], ["H", "1a", 0.504, 0.6909, 0.8273], ["H", "1a", 0.5218, 0.6934, 0.2485], ["H", "1a", 0.562, 0.203, 0.5128], ["H", "1a", 0.6015, 0.1674, 0.9611], ["H", "1a", 0.8096, 0.4768, 0.0752], ["H", "1a", 0.8354, 0.4266, 0.5161], ["H", "1a", 0.8965, 0.936, 0.789], ["H", "1a", 0.8909, 0.948, 0.2026], ["H", "1a", 0.9267, 0.8526, 0.0072], ["O", "1a", 0.1886, 0.0687, 0.0948], ["O", "1a", 0.4789, 0.3266, 0.9553], ["O", "1a", 0.681, 0.0615, 0.9611], ["O", "1a", 0.7295, 0.5795, 0.0805], ["O", "1a", 0.9391, 0.3179, 0.0696], ["N", "1a", 0.2177, 0.5763, 0.9403], ["Cl", "1a", 0.104, 0.5289, 0.3737], ["Cl", "1a", 0.293, 0.1073, 0.6554], ["Cl", "1a", 0.5328, 0.6997, 0.5759], ["Cl", "1a", 0.5914, 0.2195, 0.2579], ["Cl", "1a", 0.8045, 0.4085, 0.7699], ["Cl", "1a", 0.864, 0.939, 0.4551]], "relaxed_in": "r²SCAN+rVV10", "starting_structure": "a measured one from the Crystallography Open Database"}, "values": {"gap_slope_with_pressure_meV_per_GPa": -58.0, "gap_slope_with_log_volume_eV": 0.72, "least_direct_gap_slope_with_log_volume_eV": 0.64, "hydrostatic_bulk_modulus_GPa": 12.4}, "ground_state": {"method": "r²SCAN+rVV10", "program": "dft", "energy_above_hull_meV_per_atom": 242, "band_gap_eV": 3.24, "magnetic_order": "none"}, "notes_on_the_results": {"notes": ["With 2% less and more volume (steps of 0.02 in ln V), and the shape and atoms relaxed, the pressure changes by +0.27 and −0.23 GPa, which is a bulk modulus of 12.4 GPa. Each 1% of volume changes a by 0.21%, b by 0.48% and c by 0.27%, and the angles too.", "The r²SCAN+rVV10 gap changes by −15 meV when squeezed and by +14 meV when stretched, so dE/d ln V is 0.72 eV and dE/dP is −58.0 meV per GPa.", "The least direct gap changes by −13 meV when squeezed and by +13 meV when stretched, so its dE/d ln V is 0.64 eV and its dE/dP is −51.7 meV per GPa.", "A slope of under 1 eV in the volume is within the method's error, so even its sign is unsure."]}, "run_times": {"this_property": ["r²SCAN+rVV10 relaxation in a fixed cell, 11 runs (45 atoms, 84 k-points): from 85 s (5 steps) to 3.4 min (10 steps) on 16 vCPUs, summing to 26 min.", "r²SCAN+rVV10 single point with band energies, 3 runs (45 atoms, 24 k-points, bands at 55 k-points): 31 to 40 s each on 16 vCPUs (Intel Xeon), summing to 1.7 min.", "Together these used 7.3 vCPU-hours."]}}